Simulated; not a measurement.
{"formula": "Y2Ir3Si5", "space_group": "Ibam", "property": "vacancy", "of": {"defect": "Si vacancy", "site": ["Si", "8g", 0, 0.2268, 0.25], "charge": 0}, "method": {"name": "r²SCAN supercell, relaxed in a fixed cell", "program": "dft", "known_error": "In 25 pure metals the vacancy's energy was 0.3 eV from the measured one on average and up to 1.1 eV off; no alloy or metallic compound was checked, and of magnetic compounds only two oxides, whose O vacancies were 0.3 and 0.9 eV too high."}, "notes": ["It is in a supercell of 60 atoms that repeats every 9.9 Å.", "In the compound the chemical potential of Si is at most its element's, and wherever it is lower, the vacancy costs less by as much.", "An element's sites are numbered in the order in which the structure lists them.", "The values leave out spin–orbit coupling."], "structure": {"cell": {"a": 9.944, "b": 11.412, "c": 5.817}, "sites": [["Y", "8j", 0.2293, 0.3694, 0], ["Ir", "4a", 0, 0, 0.25], ["Ir", "8j", 0.1146, 0.6394, 0], ["Si", "4b", 0.5, 0, 0.25], ["Si", "8g", 0, 0.2268, 0.25], ["Si", "8j", 0.1547, 0.106, 0]], "relaxed_in": "r²SCAN", "starting_structure": "a calculated one from the Materials Project"}, "values": {"formation_energy_with_its_atom_put_in_its_element_eV": 2.01, "the_same_with_no_atom_moved_eV": 2.38, "element_as": "Si (space group Fd-3m)", "change_of_net_moment_muB": 0.0}, "ground_state": {"method": "r²SCAN", "program": "dft", "energy_above_hull_meV_per_atom": 0, "magnetic_order": "none"}, "notes_on_the_results": {"notes": ["Of the sites that DFT relaxed, the cheapest is Si2.", "Relaxing moves the nearest atoms: 3 Ir by up to 0.14 Å outwards; 2 Si by 0.15 Å inwards.", "A learned potential (PET-OMat) gave DFT its first guesses, and found no other low minimum by pushing the atoms around this vacancy. Also relaxed: Si1, 0.23 eV higher (its largest move is Ir's 0.06 Å); Si3, 0.37 eV higher (its largest move is Y's 0.26 Å). That comparison is only on the relaxation's coarser k-points."]}, "run_times": {"this_property": ["The learned potential PET-OMat, relaxations of a supercell with a vacancy (59 atoms, 3 defect positions): 35 s on 16 vCPUs (AMD EPYC).", "r²SCAN relaxation in a fixed cell, 4 runs (16 k-points): from 28 s (59 atoms, 6 steps) to 46 s (59 atoms, 8 steps) on 16 vCPUs (AMD EPYC), summing to 2.3 min.", "r²SCAN single point, 11 runs: from 20 s (59 atoms, 16 k-points) to 1.9 min (59 atoms, 144 k-points) on 16 vCPUs (AMD EPYC), summing to 8.5 min.", "r²SCAN single point (20 atoms, 48 k-points): 13 s on 4 vCPUs (AMD EPYC).", "Together these used 3.1 vCPU-hours.", "Its runs, timed or not, include those on the perfect crystal, but not any shared ones behind its element's energy."]}}